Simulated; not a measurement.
{"material": "amorphous Al₅₆Si₂₆Zn₁₈ oxide", "family": "silicate glasses and oxynitrides", "design": {"base": "Al", "second": "Si", "second_percent": 26, "third": "Zn", "third_percent": 18, "fourth": null, "fourth_percent": 0, "nitrogen": 0}, "nominal_atomic_percent": {"Al": 22.05, "O": 60.63, "Si": 10.24, "Zn": 7.09}, "method": "One cell of this glass, which learned potentials quenched from the melt and DFT then relaxed. One cell's values scatter about the glass's. Springs kept the hot anions from pairing. So fast a quench leaves more disorder than a real glass has, and the composition may really crystallise or unmix. VASP then calculated the cells in r²SCAN+rVV10 at one k-point, without spin. A cell counts as relaxed if no force is over 0.15 eV/Å. A learned potential proposes how the ions follow a strain or a field, and directions in which it slides are pinned. That can leave one cell's modulus a fifth too high. The moduli are Voigt's averages, an upper bound. Neighbours are counted within 1.32 times the cation's usual distance to its three nearest anions, and their means are over the cations. The mean bond length averages each kind of bond's median. The formation energy is from the elements' crystals and molecules, whose runs had their own cutoff and k-meshes, with no correction. The electrons' responses are plain r²SCAN's. The spectrum is of independent electrons on a finer mesh, with the empty bands raised by HSE06's shift. Tauc's line is fitted where α is 30,000 to 200,000 per cm, and no gap is given where it ends well below the cells' lowest transitions. The index is at 633 nm, from ε∞ in a finite field, with that spectrum's dispersion.", "check_against_measurements": {"summary": "Against measurements on dense films and bulk glasses of oxides and oxynitrides, this method's mean error, and its root-mean-square error in a change, were: density 1% low and 5% (45 cases); Young's modulus 18% low and 21% (29 cases); index 1% high and 3% (34 cases); dielectric constant κ 3% low and 37% (76 cases); Tauc gap 13% low and 23% (31 cases, and 1 with no value). Over amorphous materials of all sorts, they were 1% high and 2% for 50 bond lengths, and 1% high and 13% for 53 coordination numbers. No formation energy or thermal conductivity was compared.", "properties": {"density": {"bar": "met", "least_change_taken_as_resolved": "12%"}, "Young's modulus": {"bar": "missed, with an error in a change of 21% (23% among films), against a bar of 11% and 64% for predicting no change", "least_change_taken_as_resolved": "26%"}, "refractive index": {"bar": "missed, with an error in a change of 4.1% among films, against a bar of 3.5% and 19% for predicting no change", "least_change_taken_as_resolved": "7%"}, "dielectric constant κ": {"bar": "missed, with an error in a change of 37% (45% among films), against a bar of 15% and 90% for predicting no change", "least_change_taken_as_resolved": "57%"}, "Tauc gap": {"bar": "missed, with an error in a change of 23%, against a bar of 9% and 39% for predicting no change", "least_change_taken_as_resolved": "26%"}, "mean bond length": {"bar": "missed, with an error in a change of 2.7% among films, against a bar of 2% and 22% for predicting no change", "least_change_taken_as_resolved": "4%"}, "mean coordination number": {"bar": "missed, with an error in a change of 13% (15% among films), against a bar of 10% and 69% for predicting no change", "least_change_taken_as_resolved": "17%"}}}, "atoms_in_the_cell": {"Al": 22, "O": 62, "Si": 11, "Zn": 7}, "density_g_per_cm3": 3.259, "youngs_modulus_gpa": 118.005, "mean_coordination": 4.325, "mean_bond_length_angstrom": 1.788, "formation_energy_ev_per_atom": -2.896, "static_dielectric_constant": 7.252, "refractive_index": 1.654, "tauc_gap_ev": 5.016, "bulk_modulus_gpa": 92.855, "shear_modulus_gpa": 45.803, "electronic_dielectric_constant": 2.693, "hse06_gap_between_levels_at_gamma_ev": 4.897, "failures": [], "structure_from_the_learned_potential": {"cubic_cell_side_angstrom": 10.627, "positions_angstrom": {"Al": [[10.567, 7.154, 2.612], [5.165, 2.695, 10.027], [7.163, 9.656, 5.342], [4.344, 1.789, 1.818], [4.678, 2.198, 5.001], [9.258, 0.263, 7.212], [1.537, 7.866, 5.277], [1.21, 9.451, 8.155], [1.379, 2.785, 0.594], [3.919, 3.921, 7.328], [5.932, 10.181, 0.726], [9.01, 10.493, 10.209], [1.972, 3.672, 8.891], [1.847, 6.503, 7.711], [5.09, 4.905, 1.911], [2.045, 5.652, 1.061], [6.539, 0.259, 8.426], [5.791, 4.979, 5.248], [1.951, 2.314, 3.284], [7.778, 4.683, 0.127], [6.566, 7.193, 1.951], [0.736, 8.016, 0.118]], "O": [[1.052, 2.207, 9.639], [9.011, 6.891, 3.271], [0.153, 2.934, 1.874], [6.601, 7.505, 3.614], [1.768, 8.151, 7.112], [5.543, 9.141, 5.417], [5.069, 3.294, 1.098], [9.602, 8.828, 10.31], [9.595, 0.772, 1.001], [2.507, 1.909, 1.569], [4.862, 6.82, 1.608], [8.751, 3.215, 0.297], [4.683, 1.038, 0.079], [2.583, 7.237, 0.444], [5.158, 9.809, 8.641], [0.394, 6.301, 1.154], [7.756, 10.504, 3.949], [6.229, 1.99, 8.528], [1.971, 4.312, 10.611], [3.243, 5.026, 2.165], [7.46, 5.672, 5.281], [4.686, 6.36, 5.188], [2.368, 0.21, 8.045], [1.591, 9.341, 9.867], [1.782, 3.922, 4.139], [1.423, 5.965, 6.053], [6.326, 1.976, 4.553], [9.399, 6.258, 7.459], [4.483, 7.704, 7.221], [7.215, 10.605, 10.099], [0.735, 0.964, 3.521], [8.199, 2.195, 2.692], [3.725, 1.919, 3.562], [6.898, 5.528, 1.347], [2.869, 5.181, 8.096], [7.526, 10.504, 6.953], [5.954, 0.739, 2.185], [8.346, 3.459, 7.673], [9.226, 0.943, 8.814], [0.672, 6.834, 9.147], [0.504, 8.647, 1.857], [4.289, 1.39, 6.505], [1.98, 0.758, 5.594], [8.826, 5.885, 9.971], [0.504, 9.249, 4.813], [8.221, 8.214, 5.489], [9.998, 0.893, 5.811], [4.84, 7.366, 9.697], [5.534, 4.561, 3.545], [10.136, 9.435, 7.63], [10.018, 4.532, 4.875], [6.898, 8.586, 0.972], [7.036, 7.965, 8.394], [1.029, 6.567, 3.872], [4.306, 9.308, 0.738], [6.533, 4.074, 9.642], [4.212, 3.848, 5.543], [2.254, 2.845, 7.22], [0.166, 4.394, 8.608], [3.136, 8.304, 4.836], [5.857, 4.316, 7.127], [3.886, 3.163, 8.981]], "Si": [[4.497, 7.939, 5.576], [4.123, 7.719, 0.48], [7.077, 1.203, 3.368], [9.312, 2.326, 1.545], [6.821, 3.483, 8.129], [10.044, 5.801, 8.864], [0.831, 5.115, 4.76], [7.888, 7.009, 4.415], [2.73, 1.308, 6.911], [0.58, 0.221, 4.998], [5.409, 8.197, 8.427]], "Zn": [[7.963, 7.824, 10.134], [0.175, 10.389, 2.174], [8.773, 8.042, 7.334], [3.308, 10.457, 9.827], [3.53, 5.087, 4.061], [9.839, 2.732, 9.041], [8.878, 4.722, 6.302]]}}, "structure_relaxed_by_dft": {"cubic_cell_side_angstrom": 10.622, "positions_angstrom": {"Al": [[10.561, 7.15, 2.607], [5.159, 2.691, 10.02], [7.154, 9.653, 5.347], [4.347, 1.784, 1.819], [4.678, 2.204, 4.997], [9.255, 0.273, 7.204], [1.53, 7.861, 5.27], [1.214, 9.451, 8.152], [1.392, 2.776, 0.584], [3.923, 3.914, 7.319], [5.928, 10.179, 0.727], [9.007, 10.488, 10.203], [1.975, 3.672, 8.875], [1.856, 6.507, 7.699], [5.079, 4.898, 1.906], [2.035, 5.643, 1.057], [6.535, 0.255, 8.428], [5.79, 4.971, 5.242], [1.956, 2.32, 3.274], [7.77, 4.686, 0.126], [6.55, 7.188, 1.956], [0.737, 8.011, 0.119]], "O": [[1.061, 2.2, 9.625], [9.01, 6.885, 3.281], [0.166, 2.935, 1.868], [6.589, 7.508, 3.619], [1.763, 8.154, 7.102], [5.533, 9.145, 5.428], [5.065, 3.292, 1.092], [9.6, 8.823, 10.3], [9.594, 0.777, 0.996], [2.516, 1.903, 1.562], [4.848, 6.813, 1.619], [8.738, 3.219, 0.301], [4.694, 1.036, 0.082], [2.57, 7.231, 0.451], [5.153, 9.802, 8.639], [0.381, 6.288, 1.147], [7.756, 10.49, 3.95], [6.23, 1.986, 8.535], [1.973, 4.309, 10.594], [3.231, 5.017, 2.16], [7.451, 5.674, 5.288], [4.684, 6.356, 5.19], [2.375, 0.212, 8.048], [1.597, 9.331, 9.862], [1.782, 3.919, 4.136], [1.412, 5.967, 6.049], [6.33, 1.973, 4.566], [9.405, 6.264, 7.455], [4.47, 7.693, 7.222], [7.214, 10.59, 10.093], [0.748, 0.968, 3.513], [8.207, 2.194, 2.703], [3.729, 1.928, 3.558], [6.888, 5.533, 1.341], [2.871, 5.177, 8.076], [7.521, 10.495, 6.957], [5.96, 0.747, 2.187], [8.348, 3.448, 7.67], [9.22, 0.943, 8.811], [0.685, 6.833, 9.143], [0.504, 8.637, 1.851], [4.292, 1.404, 6.509], [1.985, 0.74, 5.595], [8.823, 5.877, 9.96], [0.5, 9.242, 4.794], [8.21, 8.214, 5.495], [9.996, 0.903, 5.803], [4.822, 7.365, 9.702], [5.538, 4.569, 3.538], [10.137, 9.442, 7.619], [10.006, 4.518, 4.876], [6.886, 8.58, 0.977], [7.027, 7.947, 8.395], [1.027, 6.556, 3.866], [4.303, 9.308, 0.754], [6.526, 4.082, 9.632], [4.21, 3.849, 5.538], [2.242, 2.846, 7.205], [0.175, 4.393, 8.596], [3.129, 8.291, 4.82], [5.858, 4.302, 7.114], [3.88, 3.152, 8.968]], "Si": [[4.488, 7.937, 5.576], [4.109, 7.719, 0.494], [7.08, 1.202, 3.374], [9.312, 2.33, 1.545], [6.82, 3.477, 8.125], [10.048, 5.801, 8.861], [0.824, 5.107, 4.757], [7.878, 7.009, 4.417], [2.729, 1.309, 6.91], [0.582, 0.222, 4.987], [5.4, 8.188, 8.428]], "Zn": [[7.961, 7.811, 10.138], [0.183, 10.384, 2.168], [8.769, 8.045, 7.34], [3.303, 10.454, 9.837], [3.523, 5.108, 4.058], [9.842, 2.731, 9.029], [8.87, 4.725, 6.307]]}}, "run_times": ["melt and quench on the learned potential PET-MAD-S 1.6 (with VASP's single points, to correct its pressure), 6 runs (99 to 102 atoms): 4,680 to 6,276 s each on 4 vCPUs (AMD EPYC, Intel Xeon).", "r²SCAN+rVV10 relaxation in VASP, 6 runs (99 to 102 atoms): 518 to 688 s each on 16 vCPUs (AMD EPYC, Intel Xeon).", "r²SCAN response to a field in VASP, 4 runs (99 to 102 atoms): 630 to 1,247 s each on 16 vCPUs (AMD EPYC, Intel Xeon).", "r²SCAN+rVV10 force constants in VASP, 4 runs (99 to 102 atoms): 782 to 1,188 s each on 16 vCPUs (AMD EPYC, Intel Xeon).", "r²SCAN+rVV10 elastic constants in VASP, 6 runs (99 to 102 atoms): 1,456 to 2,334 s each on 16 vCPUs (AMD EPYC, Intel Xeon).", "HSE06 levels in VASP, 4 runs (99 to 102 atoms): 113 to 222 s each on 16 vCPUs (AMD EPYC, Intel Xeon).", "r²SCAN optical spectrum in VASP, 4 runs (99 to 102 atoms): 284 to 606 s each on 16 vCPUs (AMD EPYC, Intel Xeon)."]}